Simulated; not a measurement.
{"formula": "SrZnOSe", "space_group": "P6_3mc", "property": "Pockels effect", "method": {"name": "r²SCAN perturbation theory for χ⁽²⁾, the Raman tensors, the Born charges and the vibrations at Γ, in a clamped cell at 0 K and at low optical frequency", "program": "The DFT code, with our own scripts for combining those by Veithen, Gonze and Ghosez's formula", "known_error": "In our tests on ten bulk crystals with gaps over 1.5 eV in r²SCAN, a main entry was typically 16% from the measured one and 0.6 to 1.3 times it, but three or four times off against films of AlN and GaN, and other entries were rougher."}, "notes": ["r is in Voigt's notation, with x along a and z along c. Symmetry gives the entries that aren't listed, and all change sign in the inverted crystal.", "Each largest value is over all polarisations of the light and directions of the field. The field's sense, which isn't given, is the one that makes r positive, and its parts' signs follow that.", "A field E changes the refractive index n by −n³rE/2.", "r²SCAN can make the gap of an oxide of Zn far too narrow and the electrons' response too large, as in our tests it made ZnO's d₃₃ three times what Zu et al. (arXiv:2304.14532) measured.", "The remaining notes are on the crystal's structure and ground state.", "The gap in r²SCAN is typically 20 to 30% too narrow, by our tests."], "structure": {"cell": {"a": 4.019, "c": 11.812}, "sites": [["Sr", "2b", "1/3", "2/3", 0], ["Zn", "2a", 0, 0, 0.2188], ["O", "2a", 0, 0, 0.059], ["Se", "2b", "1/3", "2/3", 0.298]], "relaxed_in": "r²SCAN", "starting_structure": "a calculated one, made by putting other elements into a structure from the Materials Project or the Crystallography Open Database and relaxing it with the learned potential PET-OMat"}, "values": {"largest_r_pm_per_V": 2.93, "largest_n3r_pm_per_V": 24.6, "largest_n3r_over_the_permittivity_along_the_field_pm_per_V": 2.63, "of_the_largest_r": {"light_polarised": "along c", "field": "along c", "electrons_part_pm_per_V": 1.25, "ions_part_pm_per_V": 1.68, "clamped_permittivity_along_the_field": 9.36, "vibrations_that_give_most": [{"frequency_cm-1": 129, "part_pm_per_V": 2.04, "kinetic_energy": "54% on Sr and 45% on Se"}, {"frequency_cm-1": 537, "part_pm_per_V": -0.3, "kinetic_energy": "86% on O and 13% on Zn"}]}, "r_pm_per_V": {"r33": 2.93, "r51": 0.58, "r13": 0.38}, "electrons_parts_pm_per_V": {"r33": 1.25, "r51": 0.16, "r13": 0.13}, "ions_parts_pm_per_V": {"r33": 1.68, "r51": 0.42, "r13": 0.25}, "refractive_indices_for_light_polarised": {"across c": 2.265, "along c": 2.033}}, "ground_state": {"method": "r²SCAN", "program": "dft", "energy_above_hull_meV_per_atom": 0, "magnetic_order": "none"}, "notes_on_the_results": {"notes": ["The electrons' response keeps r²SCAN's own gap, which is about 2.6 eV on its k-mesh, though a mesh can miss the band edges. The cell is clamped, as above its acoustic resonances, so the part that a piezoelectric strain adds is left out.", "The product n³r is largest for about the same light and field as r.", "The ratio of n³r to the clamped permittivity along the field is largest for about the same light and field as r."]}, "run_times": {"this_property": ["r²SCAN DFPT Raman tensors and χ⁽²⁾ with their ground state (8 atoms, 72 k-points, 484-point k-mesh for the density and further k-points of its own for the field's response): 94 s on 16 vCPUs (AMD EPYC).", "r²SCAN DFPT Γ-point phonons, permittivity and Born charges with their ground state (8 atoms, 147 k-points, further k-points of its own for the field's response): 37 s on 16 vCPUs (AMD EPYC).", "Together these used 35 vCPU-minutes."]}}